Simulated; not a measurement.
{"formula": "CaYAuTe3", "space_group": "P2_1/m", "property": "Mössbauer parameters", "of": {"nucleus": "197Au"}, "method": {"name": "r²SCAN+rVV10", "program": "dft", "known_error": "Those of linear gold(I) were 11 to 38% too small, and those of square-planar gold(III) up to 1.9 mm/s off, most of all where the measured one is near zero."}, "notes": ["Spin–orbit coupling is left out, which can move the gradients at and beside Au and Te. In our tests it moved some heavy elements' by next to nothing, and Bi's in Bi₂Se₃ by over half.", "The remaining notes are on the crystal's structure and ground state.", "Without spin–orbit coupling, a narrow gap in r²SCAN+rVV10 of a compound of Sb, Te, Hg or Tl can be too wide as well as too narrow."], "values": {"sites": {"Au": {"isomer_shift_mm_per_s": null, "quadrupole_splitting_mm_per_s": 1.23, "Vzz_1e21_V_per_m2": 11.1, "asymmetry": 0.54, "Vzz_axis": "at 79° to its shortest bond (to Te)"}}}, "structure": {"cell": {"a": 8.352, "b": 4.255, "c": 10.148, "beta": 103.1}, "sites": [["Ca", "2e", 0.209, 0.25, 0.2808], ["Y", "2e", 0.6814, 0.25, 0.1737], ["Au", "2e", 0.0927, 0.25, 0.586], ["Te", "2e", 0.0659, 0.25, 0.8524], ["Te", "2e", 0.5881, 0.25, 0.8557], ["Te", "2e", 0.7128, 0.25, 0.4776]], "relaxed_in": "r²SCAN+rVV10", "starting_structure": "a calculated one from the Open Quantum Materials Database"}, "ground_state": {"method": "r²SCAN+rVV10", "program": "dft", "energy_above_hull_meV_per_atom": 32, "magnetic_order": "none"}, "notes_on_the_results": {"notes": ["The parameters are for atoms at rest. Velocities are for the γ ray of 77.3 keV. The splitting has the sign of eQVzz, for the ground level's tabulated quadrupole moment Q of +547 mb (Stone, IAEA, INDC(NDS)-0833, 2021).", "At Au the isomer shift comes out as −0.73 mm/s.", "By Löwdin's projections in the DFT code, Au's d orbitals hold 9.76 electrons, and dxy + dx²−y² − (dxz + dyz)/2 − dz² is −0.01, with z along the axis of Vzz. These counts move charge from anions to cations, so they compare only between sites with like neighbours, and to about 0.03 electron. A positive imbalance makes Vzz more positive, but uneven p orbitals, which aren't counted, often outweigh it.", "The isomer shift is against a source in Pt, from the density at the nucleus by a straight line that is fitted to the measured shifts of 12 sites. It misses those by nearly a fifth of their range, so the shift isn't given as a value."]}, "run_times": {"this_property": ["r²SCAN+rVV10 single point with electric field gradients (12 atoms, 120 k-points): 44 s on 4 vCPUs (Intel Xeon).", "r²SCAN+rVV10 single point (12 atoms, 120 k-points): 18 s on 16 vCPUs (AMD EPYC).", "Together these used 7.7 vCPU-minutes."]}}